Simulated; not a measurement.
{"formula": "CsKGeTe3", "space_group": "P-1", "property": "relaxed structure and formation energy", "method": {"name": "r²SCAN+rVV10", "program": "dft"}, "notes": ["DFT took every step of the relaxation. No distortion of lower symmetry was looked for, except any that an order of spins or orbitals brings, so the crystal may be unstable against one.", "The values with spin–orbit coupling rest on a further run, with no atom moved. All the others leave it out.", "The hull is built from a list of measured and predicted phases of these elements, in the same method. Most of those were relaxed by a learned potential and then loosely by DFT, which in a few left the potential's cell as it was.", "A label such as Te1 counts that element's sites, in the structure's order.", "The formation energy is relative to bcc Cs, bcc K, diamond Ge and trigonal Te.", "Our list of phases has no other structure of this formula, so none was compared.", "Without spin–orbit coupling, a narrow gap in r²SCAN+rVV10 of a compound of Sb, Te, Hg or Tl can be too wide as well as too narrow."], "values": {"formation_energy_eV_per_atom": -0.762, "energy_above_hull_meV_per_atom": 32, "cohesive_energy_eV_per_atom": 2.97, "band_gap_eV": 0.98, "gap_is_direct": false, "least_direct_gap_eV": 1.08, "density_g_per_cm3": 4.23, "volume_Å3_per_atom": 41.02, "magnetic_order": "none", "formation_energy_with_spin_orbit_eV_per_atom": -0.761, "band_gap_with_spin_orbit_eV": 0.89, "least_direct_gap_with_spin_orbit_eV": 1.01, "dimensions_of_bonding": 3, "is_polar": false, "nearest_neighbours_Å": {"Ge–Te": 2.53, "K–Te": 3.43, "Cs–Te": 3.79}, "neighbours": {"Cs": "8 Te at 3.79 to 4.31 Å [1 more Te at 4.87 Å]", "K": "6 Te at 3.43 to 3.84 Å", "Ge": "4 Te at 2.53 to 2.70 Å [GeTe₄ tetrahedron, angles 93 to 117°]", "Te1": "1 Ge at 2.53 Å, 3 K (1 at 3.52, 1 at 3.71 and 1 at 3.84 Å) and 2 Cs at 3.79 and 4.01 Å", "Te2": "2 Ge at 2.65 and 2.70 Å (87° apart), 1 K at 3.62 Å and 3 Cs (1 at 3.98, 1 at 4.29 and 1 at 4.31 Å)", "Te3": "1 Ge at 2.54 Å, 2 K at 3.43 and 3.54 Å and 3 Cs (1 at 3.79, 1 at 3.81 and 1 at 3.85 Å)"}, "shortest_distances_of_other_pairs_Å": {"Ge–Ge": 3.69}, "lowest_mixture_of_other_formulas": [{"formula": "Cs2GeTe4", "space_group": "Pnma", "share_of_atoms": 0.583, "formation_energy_eV_per_atom": -0.727, "structure_is_from": "the Materials Project"}, {"formula": "K3GeTe3", "space_group": "C2/c", "share_of_atoms": 0.389, "formation_energy_eV_per_atom": -0.951, "structure_is_from": "the Materials Project"}, {"formula": "Ge", "share_of_atoms": 0.028}], "energy_above_that_mixture_meV_per_atom": 32}, "structure": {"cell": {"a": 7.536, "b": 7.945, "c": 9.579, "alpha": 76.05, "beta": 72.29, "gamma": 65.33}, "sites": [["Cs", "2i", 0.2202, 0.4355, 0.1683], ["K", "2i", 0.3666, 0.8035, 0.3951], ["Ge", "2i", 0.1313, 0.9442, 0.8104], ["Te", "2i", 0.1497, 0.1924, 0.5898], ["Te", "2i", 0.2446, 0.9854, 0.0373], ["Te", "2i", 0.2864, 0.6082, 0.758]], "relaxed_in": "r²SCAN+rVV10", "before_relaxation": {"source": "a calculated one from the Open Quantum Materials Database", "space_group": "P-1", "cell": {"a": 7.664, "b": 8.437, "c": 9.658, "alpha": 76.89, "beta": 71.54, "gamma": 65.33}, "sites": [["Cs", "2i", 0.2002, 0.443, 0.1713], ["K", "2i", 0.3877, 0.8042, 0.3913], ["Ge", "2i", 0.1287, 0.9429, 0.8108], ["Te", "2i", 0.1381, 0.1771, 0.5907], ["Te", "2i", 0.2445, 0.9963, 0.0293], ["Te", "2i", 0.299, 0.6206, 0.7576]]}}, "notes_on_the_results": {"notes": ["Through its 4 Te, Ge shares an edge with 1 Ge. That count leaves out Cs and K.", "No moments survive from a start with parallel spins.", "The band gap is indirect, from a point near k = (0.02, 0.17, 0.16) to a point near k = (0.14, 0.55, 0.05). The least direct gap lies at a point near k = (0.06, −0.45, 0.11). Here k is in the reciprocal axes of the conventional cell."], "on_the_method": {"known_error": "On compounds with a large volume per atom in our tests, it missed measured formation enthalpies by 0.06 eV per atom and volumes by 1.7% on average. Its competing phases and elements may have used any of our builds. Put on one zero, their energies agreed within 0.13 meV per atom in nine of ten, but about one magnetic run in fifty ended in another state."}}, "run_times": {"relaxation_and_ground_state": ["The learned potential PET-MAD, first guess at the structure, which DFT may not use (12 atoms): 17 s on 4 vCPUs (Intel Xeon).", "r²SCAN+rVV10 single point, 2 runs (12 atoms, 18 k-points, spin-polarised): 11 to 14 s each on 16 vCPUs (Intel Xeon).", "r²SCAN+rVV10 single point (12 atoms, 18 k-points): 18 s on 4 vCPUs (Intel Xeon).", "r²SCAN+rVV10 relaxation, 5 runs (12 atoms): from 21 s (18 k-points, 6 steps) to 59 s (48 k-points, 9 steps) on 16 vCPUs (Intel Xeon), summing to 3.2 min.", "r²SCAN+rVV10 single point with band energies, 3 runs (12 atoms, 3×3×3 k-mesh): from 17 s (bands at 54 k-points) to 29 s (bands at 94 k-points) on 16 vCPUs (Intel Xeon), summing to 63 s.", "r²SCAN+rVV10+SOC single point with band energies (12 atoms, 18 k-points, bands at 16 k-points): 30 s on 16 vCPUs (Intel Xeon).", "Together these used 85 vCPU-minutes."]}}